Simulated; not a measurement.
{"formula": "BiPdSe", "space_group": "P3m1", "property": "optical response and colour of a metal", "method": {"name": "r²SCAN", "program": "dft", "known_error": "In our tests on 21 metals, its reflectance near 633 nm missed the measured one by 4 percentage points in the median, but by 19 to 28 in copper, TiN and AuAl₂, and in an earlier test by 38 in VN."}, "notes": ["The spectrum is that of independent particles, without local fields or spin–orbit coupling. The free electrons' damping isn't calculated, but taken as 0.1 eV. The transitions between bands are smeared by 0.1 eV, and their lifetimes, which would smooth peaks and dips, are left out.", "A reflectance is a flat surface's at normal incidence, and the colour is that of its mirror reflection in daylight. They and ε are means over polarisations. The film is free-standing and has that mean ε, and the sunlight is AM1.5G. The sphere is far smaller than the wavelength, and a value for a range is a mean over photon energy.", "The lowest plasmon is taken as the first energy at which ε₁ rises through zero with an ε₂ under 2, or under 5 if that zero is sharp. The strongest peak of energy loss can lie far higher. Over 8 eV ε₁ often grazes zero, so the plasmon can be many eV wide, and another zero could have counted. Its energy hasn't been tested against measurement."], "structure": {"cell": {"a": 4.031, "c": 4.923}, "sites": [["Bi", "1a", 0, 0, 0], ["Pd", "1b", "1/3", "2/3", 0.295], ["Se", "1c", "2/3", "1/3", 0.5296]], "relaxed_in": "r²SCAN", "starting_structure": "a calculated one from the Alexandria database"}, "values": {"unscreened_plasma_energy_of_free_electrons_eV": 5.41, "least_unscreened_plasma_energy_over_polarisations_eV": 4.58, "polarisation_of_plasmon_and_onset": "across c", "lowest_plasmon_eV": 17.01, "interband_onset_eV": null, "reflectance_percent": {"450 nm": 63, "550 nm": 70, "633 nm": 65, "650 nm": 64}, "permittivity_at_633_nm": {"ε1": -5.5, "ε2": 33}, "interband_ε2": {"0.5 eV": 5.4, "0.75 eV": 16, "1 eV": 43, "1.25 eV": 38, "1.5 eV": 36, "2 eV": 33, "3 eV": 12, "5 eV": 3.4}, "plasmonic_quality_−ε1/ε2_at_633_nm": 0.17, "colour_CIELAB": {"L*": 86, "a*": -4, "b*": 4, "C*": 5}, "sunlight_absorbed_by_an_opaque_piece_percent": 35, "daylight_through_a_10_nm_film_percent": 16, "width_of_hyperbolic_range_eV": 0.0, "absorption_of_a_small_sphere_in_water_um2_per_um3": {"400 to 700 nm": 13, "700 to 1350 nm": 3.7}, "mean_interband_ε2_from_800_to_2500_nm": 29}, "ground_state": {"method": "r²SCAN", "program": "dft", "energy_above_hull_meV_per_atom": 97, "magnetic_order": "none"}, "notes_on_the_results": {"notes": ["The free electrons' plasma energy is 5.41 eV (5.8 across c and 4.6 along c). The plasmon is given for light polarised across c, where the crystal conducts best. That polarisation's ε₁ first rises through zero at 0.80 eV, but with an ε₂ of 27 that is too damped to count as a plasmon. The lowest zero that is sharp, or has little loss, is the plasmon at 17.01 eV.", "Up to 8 eV, the mean ε₂ of the transitions between bands has a local peak of 41 at 1.1 eV. For light polarised across c, the ε₂ of the transitions between bands is already over 1 at 0.3 eV, the lowest energy that is looked at, so no onset is given. A clear window, in which it stays under 1 just above the plasmon, is looked for only where the plasmon lies under 5 eV.", "At 633 nm, by axis, ε is −9.9 + 32i across c and 3.2 + 35i along c. Depending on the polarisation, it reflects 67% across c and 61% along c, a contrast of 6 points.", "The absorption of a small sphere of it in water has no strong, clear peak between 0.5 and 5 eV, but rises to 142 μm² per μm³ by 5 eV. The sphere's plasmon needs ε₁ near −3.5 and a small ε₂.", "From 5.77 eV to 7.03 eV, ε₁ is negative for one polarisation and positive for another, and that is the widest of several such stretches. But to count as hyperbolic it has to be larger in size than ε₂ in both, and no such range is 0.05 eV wide. Within that stretch it comes nearest at 6.37 eV, where ε is 0.49 + 3.9i across c and −0.48 + 3.8i along c.", "The remaining notes are on the crystal's structure and ground state.", "The crystal lies 97 meV per atom above another structure of this formula, one from the Materials Project in space group P2_13."]}, "run_times": {"this_property": ["r²SCAN single point with independent-particle optics (3 atoms, 972 k-points, 51 bands, k·p interpolation between the k-points): 74 s on 4 vCPUs (Intel Xeon)."]}}